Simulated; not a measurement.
{"formula": "Ca2Pt3ZnGa4", "space_group": "P-4m2", "property": "orbital make-up of the electronic states", "method": {"name": "r²SCAN, with Löwdin's projections of the states", "program": "our DFT code", "known_error": "In our tests on 61 crystals, our DFT code and VASP agreed within 0.05 eV on a centre and 1 point on a share nine times in ten, but another choice of orbitals often changes a share by 10 to 60% of itself, and typically moves a centre by 0.1 eV, or by 0.3 for an early metal's d and 0.7 for a metal's p."}, "notes": ["Our DFT code projects the states on free atoms' orbitals, made orthogonal by Löwdin's method, and our own script averages over energy, so counts and shares are approximate.", "A shell's centre is the mean energy of the middle 80% of its filled states, over all its element's atoms, and its marks are the means around their 10% and 90% points. Its count includes its share of the bonds, so a formally empty shell has one too.", "In our tests against measurement (in arXiv:1505.05245 and arXiv:2007.11150), r²SCAN put the d states of Zn and Cd 1.6 to 3.2 eV too high.", "Energies are from the Fermi level, and states are counted down to −12 eV, or −17 for Zn 3d, Ga 4s and Ga 4p. A shell may have gaps between its marks, so its centre is a mean and needn't be a level. Weight in a distant band can pull a mark far out, and the centre too.", "Densities of states are of both spins, and are converged to about 5%, except beside narrow peaks and in dips. Those at the Fermi level are averaged over about 0.1 eV, so beside a steep edge they take in its tail.", "The rest of the states lies in shells that aren't named, such as most elements' outer s, or in no orbital, as between the atoms. Most metals' empty p shells aren't projected on, so their neighbours' counts and shares take in part of that weight.", "The empty d shell of Ca is projected on for the shares, and not for the counts.", "The d shell of Ca is wide enough to take in part of the neighbours' states, so its weight at the Fermi level can be too high.", "These states are calculated without spin–orbit coupling, which would split Pt 5d."], "values": {"filled_shells": {"Pt 5d": {"electrons_per_atom": 9.1, "centre_eV": -3.62, "lower_mark_eV": -5.2, "upper_mark_eV": -2.1}, "Zn 3d": {"electrons_per_atom": 9.9, "centre_eV": -7.62, "lower_mark_eV": -8.1, "upper_mark_eV": -7.1}, "Ga 4s": {"electrons_per_atom": 1.3, "centre_eV": -6.76, "lower_mark_eV": -9.4, "upper_mark_eV": -1.5}, "Ga 4p": {"electrons_per_atom": 2.5, "centre_eV": -3.32, "lower_mark_eV": -7.1, "upper_mark_eV": -0.4}}, "states_at_the_fermi_level_per_eV_per_atom": 0.45, "mean_states_per_eV_per_atom_in_ranges_from_the_fermi_level": {"−1.5 to 0 eV": 0.4, "−0.3 to 0 eV": 0.45, "0 to 0.3 eV": 0.44, "0 to 1.5 eV": 0.39}, "shares_at_the_fermi_level_percent": {"Ga 4p": 47, "Pt 5d": 19, "Ca 3d": 18, "Ga 4s": 5, "the rest": 11}, "states_at_the_fermi_level_per_eV_per_atom_of_its_element": {"Ca 3d": 0.4, "Pt 5d": 0.29, "Zn 3d": 0.015, "Ga 4s": 0.058, "Ga 4p": 0.52}}, "structure": {"cell": {"a": 4.174, "c": 10.751}, "sites": [["Ca", "2g", 0, 0.5, 0.2509], ["Pt", "1a", 0, 0, 0], ["Pt", "2g", 0, 0.5, 0.634], ["Zn", "1b", 0.5, 0.5, 0], ["Ga", "1c", 0.5, 0.5, 0.5], ["Ga", "1d", 0, 0, 0.5], ["Ga", "2g", 0, 0.5, 0.8654]], "relaxed_in": "r²SCAN", "starting_structure": "a calculated one from the Alexandria database"}, "ground_state": {"method": "r²SCAN", "program": "our DFT code", "energy_above_hull_meV_per_atom": 25, "magnetic_order": "none"}, "notes_on_the_results": {"notes": ["Within 1.5 eV of the Fermi level the density of states, per eV and atom and averaged over about 0.1 eV, is highest (0.46) at −0.10 eV. Within 1.5 eV of the Fermi level it is lowest (0.28) at the upper end of that range."]}, "run_times": {"this_property": ["Our DFT code, r²SCAN single point with density of states, 2 runs (10 atoms, 324 k-points, 1,536-point k-mesh for the density of states): 32 to 41 s each on 16 vCPUs (AMD EPYC).", "Of these, the runs added for the analysis of the shells (methods run: r²SCAN) used 8.5 vCPU-minutes.", "Of these, the runs added for the analysis of the Fermi level (methods run: r²SCAN) used 11 vCPU-minutes.", "A calculation may also rest on runs that weren't added for it."]}}